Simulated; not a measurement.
{"formula": "Eu2(C2O4)(HPO3)2·4H2O", "space_group": "P-1", "property": "effective masses", "method": {"name": "r²SCAN without spin–orbit coupling or phonons, as the bare bands' conductivity masses, averaged over each edge's carriers at 300 K", "program": "The DFT code and BoltzTraP2 26.3.1", "known_error": "We have no test on magnets or on bands as narrow as its electrons' and holes', whose masses depend strongly on the functional, and whose real carriers often hop as small polarons."}, "notes": ["A carrier's mass is the harmonic mean over directions.", "The distance to the next band is the least at one k-point, among the states within 0.1 eV of the edge.", "A density-of-states mass is that of one band with both spins which would hold as many carriers.", "Spin–orbit coupling on its heavy atoms can change the masses markedly.", "The moments are held in their order, which a real crystal may have lost at 300 K. Another order, even of nearly the same energy, can halve or double a heavy mass.", "Values are capped at 50 mₑ. A heavier mass is only rough, and the interpolation's noise can make it far too light.", "Coordinates of k are in the reciprocal axes of the conventional cell.", "The remaining notes are on the crystal's structure and ground state.", "r²SCAN puts Eu's filled 4f levels too high, which narrows the gap of a compound of divalent Eu or closes it, and its volume can be 5% too small. It also binds trivalent Eu too weakly, by about 0.6 eV for each Eu atom beyond its usual error, in our test against measurement.", "Beside the open 4f shell of trivalent Ce, Eu or Yb, the gap in r²SCAN usually opens at the 4f levels, and was 4 to 8 times too narrow in our tests on five oxides.", "r²SCAN can choose the wrong magnetic order, or give one to a crystal that really has none."], "caution": "Some of these results are doubtful; see the notes after them.", "structure": {"cell": {"a": 6.562, "b": 6.962, "c": 7.596, "alpha": 110.26, "beta": 94.99, "gamma": 90.3}, "sites": [["Eu", "2i", 0.129, 0.2217, 0.4356], ["H", "2i", 0.1775, 0.5174, 0.8258], ["H", "2i", 0.2855, 0.3292, 0.8654], ["H", "2i", 0.3849, 0.7084, 0.2947], ["H", "2i", 0.5552, 0.1604, 0.9413], ["H", "2i", 0.5356, 0.7606, 0.8668], ["C", "2i", 0.0712, 0.9127, -0.0005], ["P", "2i", 0.328, 0.742, 0.4755], ["O", "2i", 0.0686, 0.7642, 0.8472], ["O", "2i", 0.1791, 0.932, 0.149], ["O", "2i", 0.1787, 0.5673, 0.4641], ["O", "2i", 0.1999, 0.936, 0.5339], ["O", "2i", 0.2053, 0.3722, 0.7708], ["O", "2i", 0.4349, 0.2215, 1.0008], ["O", "2i", 0.4775, 0.2385, 0.3951]], "relaxed_in": "r²SCAN", "starting_structure": "a measured one from the Crystallography Open Database"}, "values": {"electron_mass_mₑ": 18, "electron_masses_by_direction_mₑ": {"at 5° from [101]": 8.5, "at 10° from the normal to the ac plane": 26, "at 12° from [10−1]": "over 50"}, "electron_density_of_states_mass_mₑ": 9.7, "effective_density_of_conduction_states_at_300_K_per_cm3": 7.6e+20, "conduction_bottom_at": "zone-boundary point k = (0, 0.5, −0.5)", "distance_to_the_next_conduction_band_of_its_spin_eV": 0.0, "distance_to_the_conduction_bottom_of_the_other_spin_eV": 3.6, "hole_mass_mₑ": 7.8, "hole_masses_by_direction_mₑ": {"at 8° from [011]": 5.3, "at 22° from [101]": 7.2, "at 8° from [11−1]": 17}, "hole_density_of_states_mass_mₑ": 5.8, "effective_density_of_valence_states_at_300_K_per_cm3": 3.5e+20, "valence_top_at": "zone-boundary point k = (0, 0.5, −0.5)", "distance_to_the_next_valence_band_of_its_spin_eV": 0.01, "distance_to_the_valence_top_of_the_other_spin_eV": 0.14}, "ground_state": {"method": "r²SCAN", "program": "dft", "energy_above_hull_meV_per_atom": 108, "magnetic_order": "ferromagnetic", "kind_of_order_is_decided_in_this_method": false}, "notes_on_the_results": {"notes": ["Electrons, whose edge lies at the zone-boundary point k = (0, 0.5, −0.5): 8.51 mₑ at 5° from [101], 26.3 at 10° from the normal to the ac plane and 100 at 12° from [10−1], with a harmonic mean of 18.2. Their density-of-states mass, that of one band with both spins which would hold as many carriers as all their valleys do, is 9.71 mₑ. At the edge's own wavevector, the next band of its spin lies 0.17 eV higher. Among the states within 0.1 eV of the edge, that vertical distance falls to zero. The other spin's edge lies about 3.60 eV higher.", "HSE06 puts the valence top at zone-boundary point k = (0.5, 0, 0), so the holes' masses may differ from these.", "The gap of these bands, 0.55 eV, is well under HSE06's, 3.27, so their edges may be other states than the real ones, or have other shapes.", "The remaining notes are on the crystal's structure and ground state.", "Its Eu has a moment of about 6 μB, which marks it as trivalent, or nearly so. The real trivalent ion has no moment in its ground state, since its orbital moment, which is left out here, cancels its spin. r²SCAN also puts its one empty majority-spin 4f level at or just above the Fermi level, which closes any real gap or makes it far too narrow.", "The magnetic order is undecided, since the lowest states are too close to rank with confidence.", "The gap depends on the order: in r²SCAN and on the same k-points, another state, with opposed spins and no net moment, has a gap that is 0.07 eV wider."]}, "run_times": {"this_property": ["r²SCAN single point with band energies, 5 runs (30 atoms, 144 k-points, spin-polarised): from 34 s (bands at 14 k-points) to 92 s (bands at 320 k-points) on 16 vCPUs (AMD EPYC), summing to 5.0 min.", "BoltzTraP2, band interpolation and Boltzmann transport (30 atoms, 12 bands, 373 irreducible k-points): 7 s on 4 vCPUs (Intel Xeon).", "Together these used 80 vCPU-minutes."]}}